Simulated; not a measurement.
{"formula": "MgPd8", "space_group": "I4/mmm", "property": "Bader charges", "method": {"name": "r²SCAN, with Bader's analysis of the density", "program": "our DFT code", "known_error": "In our tests on over 100 crystals, our DFT code's and VASP's mean charges of an element differed by 0.01 e in the median, and by about 0.3 e at most, in perchlorates, where our DFT code's match a calculation with all the electrons."}, "notes": ["Sites are numbered by element in the order of the structure's list, and are given only where an element's atoms differ by 0.05 e or more.", "A Bader charge is not an oxidation state: in a salt it's usually smaller, and in an alloy it also counts how the atoms share the space.", "Our own script averages the atoms' charges, and gives any maximum of the density on a bond between two like atoms of a non-metal or metalloid to those atoms.", "Electrons between the atoms, as in an electride, count as an atom's unless the density has a maximum there."], "structure": {"cell": {"a": 8.323, "c": 3.893}, "sites": [["Mg", "2a", 0, 0, 0], ["Pd", "8h", 0.3342, 0.3342, 0], ["Pd", "8i", 0.3322, 0, 0]], "relaxed_in": "r²SCAN", "starting_structure": "a calculated one from the Open Quantum Materials Database"}, "values": {"mean_charges_e": {"Mg": 1.62, "Pd": -0.2}, "charges_of_unlike_sites_e": {"Pd1": -0.26, "Pd2": -0.15}, "mean_basin_volumes_Å3": {"Mg": 5.2, "Pd": 16.2}}, "ground_state": {"method": "r²SCAN", "program": "our DFT code", "energy_above_hull_meV_per_atom": 4, "magnetic_order": "none"}, "run_times": {"this_property": ["Our DFT code, r²SCAN single point with Bader charges (9 atoms, 648 k-points): 29 s on 4 vCPUs (AMD EPYC)."]}}